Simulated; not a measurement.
{"material": "amorphous SiO₂/largely crystalline HfO₂ with an oxide layer of 50% Hg and 50% La", "family": "dipole layers between amorphous silica and largely crystalline hafnia", "design": {"dopant": "La", "codopant": "Hg", "share": 50}, "added_cations_1e14_per_cm2": {"Hg": 3.63, "La": 3.63}, "method": "Learned potentials made this structure. NEP89 quenched the two films, and PET-MAD relaxed them, and then, with every mass set to 25 u, melted the middle of the stack at 5000 K, held it at 3200 K for 4.5 ps, cooled it to 1400 K in 9 ps and then to 100 K, and relaxed it. r²SCAN at 500 eV (PAW, Γ point, dipole correction) then relaxed it for up to 12 steps, towards 0.12 eV/Å. Atoms tagged 0 stayed where the potentials put them, and those tagged 2 moved as one body. The undoped stacks' and crystalline oxides' values were calculated beforehand in the DFT code, with the same PAW files. A threshold shift is the vacuum step of a blank, which is the same stack with a layer of HfO₂, less this stack's.", "check_against_measurements": "This method missed its check: for six elements, differences between mean shifts were 0.32 V off, where 0.25 was allowed and predicting no change gives 0.44. That supports a large change's direction, and not its size. The other quantities are unchecked. No measured shift was compared for Hg.", "limits": "There is no silicon channel, gate metal or fixed charge, and the layer was put at the interface by hand. The potentials have no explicit long-range electrostatics. PET-MAD's energies favour large dipoles more than r²SCAN's do, so it probably exaggerates differences between layers. The slab's free faces can set its gap. The melt's height is fixed by an assumed volume for each oxide, which the added thickness mostly repeats.", "note": "This is one small glass. Its step scatters from glass to glass by 0.6 to 1.2 V, depending on the layer, so only the mean of many is a prediction. A state's shares are as the DFT code divides it among the atoms, and another division would give other shares.", "zero_of_the_shifts": "The blank only adds HfO₂ to HfO₂, which should shift nothing, yet its vacuum step lies 0.26 ± 0.05 V from that of the stack with no layer, for an unknown cause. So the zero of these shifts is unsure by about that much, and those from the blank were mostly more negative than the measured ones.", "left_out_of_the_mean_because": "the gap was under 0.2 eV", "r2SCAN": {"vacuum_step_hafnia_less_silica_eV": 0.69, "slab_gap_eV": 0.055, "highest_filled_state_shares": {"O": 0.95, "Si": 0.0, "Hf": 0.05, "La": 0.0, "Hg": 0.0}, "lowest_empty_state_shares": {"O": 0.47, "Si": 0.02, "Hf": 0.01, "La": 0.01, "Hg": 0.49}, "threshold_shift_V": -1.143, "largest_force_left_eV_per_angstrom": 1.347, "dopants": {"Hg": {"effective_coordination_number": 2.72, "oxygen_bond_angstrom": 2.189, "share_of_its_oxygens_on_Si": 0.67, "share_of_its_oxygens_on_Hf": 0.5}, "La": {"effective_coordination_number": 5.82, "oxygen_bond_angstrom": 2.462, "share_of_its_oxygens_on_Si": 0.74, "share_of_its_oxygens_on_Hf": 0.39}}, "Si_O_Si_bridges": 37, "oxygens_on_one_Si": 22, "O_O_bonds": 0}, "structure_from_the_learned_potentials": {"cell_angstrom": [10.5, 10.5, 30.0], "elements": "O O Si Si Si O O O Si O O Si O O Si O Si O Si Si O O O O O Si O Si O O O O Si O Si Si O O Si O O O O Si O O O O O O Si O O Si O O O O O O Si O Si O Si Si O O O Si Si O O O O O O O Hf O O Hf O Hf O Hf Hf O Hf O Hf Hf O O Hf O O O Hf O O O O O O Hf O O Hf O O Hf O O Hf O Hf O Hf O Hf Hf Hf O Hf O Hf O O O Hf O O O O O O O O O Hf O O Hf La Hg O La Hg O O O O O Hg O Hg La O O La O", "tags": "111000111001100110111010000111100000001000100111101011110011111010111000221111211121221112211211222122211221112111112111122122111212121122111112111111111111111111", "positions_angstrom": [[1.179, 5.692, 12.459], [0.866, 0.105, 11.112], [0.54, 6.492, 11.238], [5.177, 0.056, 7.173], [10.236, 8.836, 7.559], [8.065, 0.122, 8.872], [1.233, 0.738, 16.213], [2.233, 1.346, 13.017], [6.876, 3.377, 11.031], [1.141, 4.42, 7.953], [4.697, 5.555, 5.993], [6.315, 7.638, 13.211], [1.619, 5.86, 15.339], [2.021, 5.082, 5.588], [1.091, 3.98, 6.386], [0.507, 3.053, 14.945], [0.059, 1.672, 15.64], [6.965, 6.523, 7.136], [10.326, 9.43, 10.753], [4.564, 4.048, 9.5], [1.029, 6.242, 9.727], [5.476, 10.496, 8.736], [8.074, 7.0, 9.469], [4.266, 1.364, 6.774], [8.49, 2.088, 7.144], [3.159, 6.142, 6.118], [2.283, 10.496, 5.803], [6.676, 0.526, 9.724], [6.372, 10.482, 11.188], [1.829, 2.413, 10.603], [5.313, 3.919, 10.944], [9.384, 10.019, 6.763], [2.674, 8.983, 6.316], [4.204, 9.258, 6.894], [2.622, 1.268, 6.786], [8.585, 3.684, 6.8], [8.774, 4.814, 7.98], [2.877, 6.382, 7.706], [2.915, 1.55, 9.704], [6.706, 0.15, 6.567], [2.934, 7.616, 5.435], [1.292, 8.655, 7.148], [10.261, 2.262, 12.305], [8.154, 0.487, 7.294], [1.854, 2.555, 6.208], [9.002, 9.647, 11.588], [3.251, 4.967, 9.76], [6.705, 9.148, 13.585], [7.544, 3.052, 12.45], [9.471, 7.399, 7.366], [8.196, 2.94, 16.688], [7.084, 4.106, 6.209], [3.439, 4.65, 17.527], [1.113, 1.543, 11.813], [6.916, 2.162, 9.937], [3.603, 0.482, 10.655], [10.009, 3.853, 5.954], [5.543, 4.683, 8.356], [2.463, 8.378, 14.575], [0.624, 8.108, 11.454], [7.976, 6.21, 10.857], [7.05, 6.933, 11.919], [4.635, 5.054, 16.514], [2.164, 1.002, 8.346], [2.66, 7.032, 15.595], [2.068, 5.464, 8.769], [4.723, 7.659, 12.813], [3.996, 2.616, 9.085], [7.648, 4.687, 10.482], [8.352, 6.4, 7.999], [6.032, 5.204, 6.883], [10.206, 9.215, 9.14], [9.366, 3.27, 22.921], [1.86, 10.131, 22.302], [9.975, 1.646, 20.882], [6.367, 10.43, 17.771], [1.127, 6.349, 18.755], [9.02, 5.824, 18.432], [3.303, 8.531, 22.75], [6.805, 7.031, 19.274], [10.157, 4.993, 20.977], [7.45, 9.073, 18.914], [9.945, 8.614, 24.565], [5.896, 3.687, 21.726], [1.891, 1.536, 24.227], [3.072, 1.494, 22.564], [5.284, 1.858, 15.654], [4.961, 5.659, 21.768], [2.598, 9.88, 16.29], [4.12, 3.313, 22.717], [8.678, 1.351, 22.716], [9.918, 10.104, 20.263], [4.936, 1.338, 20.556], [6.802, 4.687, 23.461], [5.976, 10.466, 21.686], [4.129, 6.866, 18.855], [9.757, 6.964, 22.68], [7.204, 7.677, 24.492], [5.928, 6.551, 23.54], [0.762, 8.589, 19.967], [9.871, 10.106, 22.426], [1.496, 3.486, 22.427], [1.972, 8.582, 24.381], [6.799, 2.003, 22.291], [2.245, 7.917, 16.909], [0.617, 6.857, 24.14], [1.714, 6.746, 22.442], [3.318, 8.172, 20.816], [5.195, 7.246, 20.459], [2.45, 1.997, 20.604], [1.883, 4.961, 24.45], [2.458, 7.873, 19.006], [7.654, 3.27, 18.136], [4.319, 2.027, 17.699], [4.762, 0.42, 18.761], [4.152, 6.424, 15.708], [8.711, 5.174, 22.682], [7.821, 8.13, 16.936], [0.717, 3.221, 20.589], [7.262, 1.97, 15.795], [10.113, 6.744, 20.004], [3.014, 5.107, 22.741], [0.503, 3.319, 24.121], [9.398, 6.535, 14.822], [8.373, 8.474, 23.087], [9.887, 1.354, 24.409], [7.764, 6.344, 15.982], [6.631, 6.618, 14.445], [4.197, 0.097, 15.584], [7.37, 10.267, 23.085], [3.42, 3.497, 19.221], [9.907, 5.145, 24.462], [4.834, 3.798, 15.488], [5.388, 8.322, 22.303], [7.414, 6.844, 22.119], [5.6, 9.296, 19.956], [3.933, 6.697, 23.802], [4.299, 10.455, 22.988], [8.534, 4.336, 15.854], [8.828, 8.297, 20.434], [7.158, 4.97, 19.034], [5.369, 4.039, 19.716], [7.627, 4.472, 20.917], [0.679, 10.204, 24.015], [9.7, 4.222, 13.376], [3.12, 3.3, 13.119], [1.311, 3.358, 18.686], [4.317, 10.227, 12.63], [0.412, 7.639, 13.942], [9.657, 2.225, 16.901], [9.578, 0.642, 14.784], [6.154, 5.422, 17.083], [5.431, 1.425, 13.728], [3.096, 9.835, 18.265], [8.665, 9.768, 16.038], [7.778, 0.013, 20.532], [3.942, 5.687, 12.874], [0.535, 4.753, 17.093], [9.247, 9.988, 18.404], [9.47, 6.063, 11.489], [7.866, 0.634, 12.914], [2.698, 4.673, 20.632]]}, "structure_after_r2SCAN": {"cell_angstrom": [10.5, 10.5, 30.0], "elements": "O O Si Si Si O O O Si O O Si O O Si O Si O Si Si O O O O O Si O Si O O O O Si O Si Si O O Si O O O O Si O O O O O O Si O O Si O O O O O O Si O Si O Si Si O O O Si Si O O O O O O O Hf O O Hf O Hf O Hf Hf O Hf O Hf Hf O O Hf O O O Hf O O O O O O Hf O O Hf O O Hf O O Hf O Hf O Hf O Hf Hf Hf O Hf O Hf O O O Hf O O O O O O O O O Hf O O Hf La Hg O La Hg O O O O O Hg O Hg La O O La O", "tags": "111000111001100110111010000111100000001000100111101011110011111010111000221111211121221112211211222122211221112111112111122122111212121122111112111111111111111111", "positions_angstrom": [[1.357, 5.447, 12.162], [0.907, 0.101, 11.037], [0.591, 6.448, 11.145], [5.177, 0.056, 7.173], [10.236, 8.836, 7.559], [8.065, 0.122, 8.872], [0.976, 0.168, 16.133], [2.203, 1.366, 12.926], [6.841, 3.312, 11.085], [1.141, 4.42, 7.953], [4.697, 5.555, 5.993], [6.179, 7.408, 13.117], [0.915, 5.342, 14.958], [2.021, 5.082, 5.588], [1.091, 3.98, 6.386], [0.341, 2.562, 14.93], [-0.142, 1.179, 15.581], [6.965, 6.523, 7.136], [10.472, 9.336, 10.757], [4.565, 4.086, 9.515], [0.947, 6.226, 9.616], [5.476, 10.496, 8.736], [8.105, 6.919, 9.506], [4.266, 1.364, 6.774], [8.49, 2.088, 7.144], [3.159, 6.142, 6.118], [2.283, 10.496, 5.803], [6.67, 0.483, 9.715], [6.453, 10.307, 11.141], [1.792, 2.452, 10.537], [5.292, 3.946, 10.988], [9.384, 10.019, 6.763], [2.674, 8.983, 6.316], [4.204, 9.258, 6.894], [2.622, 1.268, 6.786], [8.585, 3.684, 6.8], [8.774, 4.814, 7.98], [2.877, 6.382, 7.706], [2.91, 1.602, 9.677], [6.706, 0.15, 6.567], [2.934, 7.616, 5.435], [1.292, 8.655, 7.148], [10.176, 2.182, 12.195], [8.154, 0.487, 7.294], [1.854, 2.555, 6.208], [9.27, 9.396, 11.848], [3.256, 5.028, 9.797], [6.559, 8.902, 13.548], [7.372, 2.916, 12.527], [9.471, 7.399, 7.366], [7.903, 2.47, 16.396], [7.084, 4.106, 6.209], [2.995, 4.093, 17.275], [1.088, 1.564, 11.732], [6.832, 2.116, 9.984], [3.666, 0.613, 10.632], [10.009, 3.853, 5.954], [5.543, 4.683, 8.356], [1.883, 7.852, 14.337], [0.855, 8.029, 11.357], [8.039, 6.097, 10.876], [7.079, 6.793, 11.917], [4.16, 4.548, 16.247], [2.164, 1.002, 8.346], [1.98, 6.467, 15.263], [2.068, 5.464, 8.769], [4.652, 7.488, 12.522], [3.958, 2.698, 9.038], [7.75, 4.552, 10.573], [8.352, 6.4, 7.999], [6.032, 5.204, 6.883], [10.206, 9.215, 9.14], [8.982, 2.653, 22.696], [1.476, 9.513, 22.078], [9.597, 1.045, 20.655], [5.897, 10.043, 17.447], [0.787, 5.757, 18.701], [8.672, 5.211, 18.356], [2.919, 7.914, 22.526], [6.406, 6.437, 19.032], [9.773, 4.368, 20.802], [7.064, 8.478, 18.709], [9.561, 7.997, 24.341], [5.518, 3.068, 21.516], [1.507, 0.918, 24.002], [2.688, 0.877, 22.34], [5.058, 1.096, 15.716], [4.574, 5.057, 21.532], [2.274, 9.257, 16.02], [3.736, 2.695, 22.492], [8.294, 0.734, 22.492], [9.534, 9.529, 20.051], [4.551, 0.76, 20.389], [6.418, 4.069, 23.237], [5.585, 9.861, 21.51], [3.744, 6.296, 18.579], [9.373, 6.347, 22.455], [6.82, 7.06, 24.268], [5.544, 5.933, 23.316], [0.387, 8.068, 19.73], [9.487, 9.488, 22.201], [1.112, 2.869, 22.203], [1.588, 7.965, 24.156], [6.41, 1.373, 22.093], [1.731, 7.286, 16.658], [0.233, 6.24, 23.916], [1.33, 6.129, 22.218], [2.937, 7.584, 20.58], [4.785, 6.636, 20.222], [2.102, 1.434, 20.355], [1.5, 4.344, 24.226], [2.082, 7.3, 18.775], [7.141, 2.758, 17.748], [3.911, 1.446, 17.495], [4.34, -0.159, 18.622], [3.482, 5.761, 15.302], [8.327, 4.557, 22.457], [7.43, 7.646, 16.754], [0.314, 2.62, 20.397], [7.059, 1.439, 15.48], [9.786, 6.178, 19.936], [2.63, 4.49, 22.517], [0.119, 2.702, 23.897], [8.932, 6.34, 14.597], [7.99, 7.856, 22.862], [9.503, 0.736, 24.184], [7.336, 5.898, 15.775], [6.179, 6.305, 14.273], [3.869, -0.483, 15.26], [6.986, 9.65, 22.86], [3.024, 2.948, 19.012], [9.523, 4.527, 24.237], [4.47, 3.184, 15.323], [5.004, 7.705, 22.079], [7.044, 6.227, 21.88], [5.218, 8.724, 19.682], [3.549, 6.08, 23.578], [3.915, 9.837, 22.764], [8.283, 3.906, 15.629], [8.432, 7.713, 20.126], [6.791, 4.396, 18.841], [4.983, 3.459, 19.48], [7.249, 3.817, 20.674], [0.295, 9.586, 23.79], [9.792, 4.077, 13.447], [3.591, 2.939, 13.4], [0.918, 2.764, 18.492], [4.163, 9.982, 12.478], [-0.598, 7.998, 13.633], [9.338, 1.742, 16.759], [9.429, 0.178, 14.626], [5.666, 4.981, 16.744], [5.227, 1.083, 13.666], [2.789, 9.196, 17.963], [8.381, 9.358, 15.941], [7.396, -0.57, 20.32], [3.336, 5.934, 12.519], [0.182, 4.269, 17.035], [8.827, 9.491, 18.176], [9.547, 6.063, 11.54], [7.682, 0.547, 12.956], [2.314, 4.084, 20.42]]}, "run_times": ["melt and quench of 2 cells with the learned potential PET-MAD, 64 runs (162 atoms): 2,483 to 5,645 s each on 4 vCPUs (AMD EPYC, Intel Xeon).", "r²SCAN relaxation, 117 runs (162 atoms): 129 to 1,489 s each on 16 vCPUs (AMD EPYC, Intel Xeon).", "HSE06 single point, 3 runs (162 atoms): 426 to 849 s each on 16 vCPUs (AMD EPYC, Intel Xeon)."]}